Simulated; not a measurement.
{"formula": "Sr2MnZrSe5", "space_group": "Cmc2_1", "property": "spontaneous polarisation and its reversal", "method": {"name": "r²SCAN+rVV10, with a search for a non-polar structure from which the Berry phase could be followed, at 0 K", "program": "The DFT code, with our own scripts for that search", "known_error": "The error of these figures isn't known, since our tests against measurement counted no such run."}, "notes": ["Of six far references that were found, DFT was given only the two that a learned potential, PET-OMat, chose after relaxing each itself. No value here is the potential's.", "References were sought only in the cell of the crystal's magnetic order. An antipolar order that needs a larger cell wasn't tried, and could lie far lower, even below the crystal.", "The remaining notes are on the crystal's structure and ground state.", "Without a U, the gap in r²SCAN+rVV10 of a compound with moments on an open d shell can be several times too narrow.", "r²SCAN+rVV10 can choose the wrong magnetic order, or give one to a crystal that really has none."], "caution": "Some of these results are doubtful; see the notes after them.", "structure": {"cell": {"a": 4.069, "b": 17.805, "c": 12.866}, "sites": [["Sr", "4a", 0, 0.1062, 0], ["Sr", "4a", 0, 0.1257, 0.365], ["Mn", "4a", 0, 0.4404, 0.2364], ["Zr", "4a", 0, 0.2098, 0.6571], ["Se", "4a", 0, 0.0594, 0.6255], ["Se", "4a", 0, 0.2826, 0.0155], ["Se", "4a", 0, 0.3028, 0.3023], ["Se", "4a", 0, 0.3575, 0.6768], ["Se", "4a", 0, 0.5017, 0.4056]], "relaxed_in": "r²SCAN+rVV10", "starting_structure": "a calculated one from the Alexandria database"}, "values": {"spontaneous_polarisation_μC_per_cm2": null, "switching_barrier_upper_bound_meV_per_atom": null, "polar_well_depth_upper_bound_meV_per_atom": null, "ideal_switching_field_upper_bound_MV_per_cm": null}, "ground_state": {"method": "r²SCAN+rVV10", "program": "dft", "energy_above_hull_meV_per_atom": 22, "magnetic_order": "antiferromagnetic"}, "notes_on_the_results": {"notes": ["No polarisation or barrier is given. The reference is a non-polar structure halfway to the reversed crystal, but it came out with no gap, or one under 0.15 eV, which in a magnet may be a failing of the calculation. Each atom is taken straight to a nearby place of its kind in the reversed copy, so routes on which a group turns far, and most on which layers slide, aren't tried.", "Relaxed with its symmetry held, the reference has space group Cmcm, and came out 141 meV per atom above the crystal.", "With its own axes and origin, it has a = 4.334 Å, b = 17.687 Å and c = 12.039 Å, with Sr at 8f (0, 0.3912, 0.0627), Mn at 4c (0, 0.0895, 0.25), Zr at 4c (0, 0.7139, 0.25), Se at 4a (0, 0, 0), Se at 4c (0, 0.5416, 0.25), Se at 4c (0, 0.8569, 0.25) and Se at 8f (0, 0.2024, 0.1046).", "This reference did relax, but we give no depth for the polar well where a calculation on its route failed or is in doubt.", "The search went on to far references, which take a large shear, or a shift of over 1.2 Å for some atom or 0.56 Å as a root mean square. Their paths' values are printed only for comparison, since a real crystal may well not switch by so long a route.", "A far one, in space group C2/c, lies 140 meV per atom above the crystal. Its unrelaxed path's barrier is 212 meV per atom, and it carries 25.7 μC/cm².", "A far one, in space group C2/c, lies 140 meV per atom above the crystal. Its unrelaxed path's barrier is 264 meV per atom, and it carries 25.7 μC/cm²."]}, "run_times": {"this_property": ["r²SCAN+rVV10 relaxation, 6 runs (36 atoms, spin-polarised): from 69 s (24 k-points, 2 steps) to 4.6 min (24 k-points, 13 steps) on 16 vCPUs (Intel Xeon), summing to 17 min.", "r²SCAN+rVV10 single point, 3 runs (36 atoms, spin-polarised): from 2.0 min to 2.8 min (both of those: 48 k-points) on 16 vCPUs (Intel Xeon), summing to 7.5 min.", "The learned potential PET-OMat, screening of polarisation-switching paths (36 atoms, 6 paths): 47 s on 4 vCPUs (AMD EPYC).", "r²SCAN+rVV10 single point with band energies, 6 runs (36 atoms, 48 k-points, spin-polarised): from 3.4 min (bands at 15 k-points) to 10 min (bands at 117 k-points) on 16 vCPUs (Intel Xeon), summing to 32 min.", "r²SCAN+rVV10 single point with Berry-phase polarisation, 21 runs (36 atoms, 18 k-points, spin-polarised): 49 s to 1.9 min each on 16 vCPUs (Intel Xeon), summing to 29 min.", "Together these used 23 vCPU-hours."]}}